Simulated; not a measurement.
{"formula": "CaSn2N2", "space_group": "R-3m", "property": "surface energy and band edges", "of": {"face": "(0 0 0 1)", "termination": "Sn, with N at 1.24 Å beneath it as cut"}, "method": {"name": "r²SCAN+rVV10 on a slab, with HSE06 for the band edges that are marked so", "program": "dft", "known_error": "In our tests on ten faces, ionisation energies were on average 0.4 eV off in HSE06 and 0.8 in r²SCAN, and up to 1.1 and 1.7 too low (MgO), and seven faces' affinities 0.3 and 0.4 eV off on average, and up to 0.9 and 1.2; the surface energy is untested."}, "notes": ["Layers, chains or molecules can stay where the learned potential left them, with forces under the limit, so the outer atoms' moves are unsure.", "The cut breaks no bond between nearest neighbours.", "The slab is bare and stoichiometric. A learned potential (PET-OMat) chose its cut and starting positions, from which r²SCAN+rVV10 relaxed it, with its middle held. A reconstruction may have been missed.", "The values leave out spin–orbit coupling.", "The remaining notes are on the crystal's structure and ground state.", "The gap in r²SCAN+rVV10 is typically 20 to 30% too narrow, by our tests."], "values": {"surface_energy_J_per_m2": 0.16, "cleavage_energy_meV_per_A2": 20.6, "ionisation_energy_eV": 5.47, "electron_affinity_eV": 4.01, "ionisation_energy_hse06_eV": 5.75, "electron_affinity_hse06_eV": 3.89, "gap_at_face_eV": 1.46, "tensile_surface_stress_averaged_over_directions_N_per_m": 0.2, "outer_atoms_move_out_from_slab_middle_A": {"Sn": 0.0}}, "structure": {"cell": {"a": 3.344, "c": 28.279}, "sites": [["Ca", "3a", 0, 0, 0], ["Sn", "6c", 0, 0, 0.2356], ["N", "6c", 0, 0, 0.3873]], "relaxed_in": "r²SCAN+rVV10", "starting_structure": "a calculated one from the Alexandria database", "slab": {"atoms": 15, "thickness_A": 28.3, "surface_cell": {"a": 3.34, "b": 3.34, "gamma": 120.0}}}, "ground_state": {"method": "r²SCAN+rVV10", "program": "dft", "energy_above_hull_meV_per_atom": 98, "magnetic_order": "none"}, "run_times": {"this_property": ["The learned potential PET-OMat, first guess at the structure, which DFT may not use (5 atoms): 13 s on 4 vCPUs (AMD EPYC).", "The learned potential PET-OMat, screening and relaxations of candidate slabs (at most 128 atoms, 13 faces): 1.9 min on 16 vCPUs (AMD EPYC).", "r²SCAN+rVV10 relaxation in a fixed cell, 2 runs (25 k-points, cell with vacuum): 16 s (10 atoms, 3 steps) and 20 s (15 atoms, 2 steps) on 4 vCPUs (Intel Xeon).", "r²SCAN+rVV10 single point, 4 runs: from 9 s (5 atoms, 108 k-points) to 52 s (15 atoms, 36 k-points, cell with vacuum) on 4 vCPUs (Intel Xeon), summing to 98 s.", "r²SCAN+rVV10 single point with band energies, 3 runs: from 8 s (5 atoms, 100 k-points, bands at 1 k-point) to 86 s (15 atoms, 36 k-points, bands at 19 k-points, cell with vacuum) on 4 vCPUs (Intel Xeon), summing to 1.7 min.", "HSE06 single point with band energies (5 atoms, 169 k-points, bands at 3 k-points): 12 s on 16 vCPUs (AMD EPYC).", "HSE06 single point (10 atoms, 16 k-points, cell with vacuum): 9 s on 16 vCPUs (Intel Xeon).", "Together these used 52 vCPU-minutes."]}}